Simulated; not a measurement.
{"fragment": "Ni", "formula": "Ni", "covered_by": "Al*, 12 in the cell, or 12.8 a nm²", "face": "NiAl(110)", "about": "Part of a network of reactions for the thermal atomic layer deposition of NiAl on itself. The slab was cut from the crystal at rev-vdW-DF2's lattice (a = 2.881 Å), and is 6.2 Å thick, with its lowest 50% of atoms held and Al and Ni outermost. In rev-vdW-DF2 it had the lowest surface energy of 8 endings of 5 low-index faces that aren't polar, each in its smallest cell, at chemical potentials midway between those of the film's equilibria with its two neighbouring solids. In rev-vdW-DF2's tests of this slab with Cl, CO and an adatom, a finer k-mesh than the energies' moved an energy of adsorption by up to 0.02 eV (1.2%), a wider cell (where the site was the same) by 0.01 eV (1.1%), and more held layers by 0.04 eV (2.9%), where the percentages are of those energies' mean size.", "method": "Plane-wave PAW DFT in our DFT code. rev-vdW-DF2 made the structures and vibrations, from starts that learned potentials proposed, and r²SCAN+rVV10, optB88-vdW and RPBE are single points on those structures. optB88-vdW is close kin to rev-vdW-DF2, so their agreement shows little. RPBE has no dispersion, so it binds large fragments too weakly, to the slab and to each other. A star marks what is adsorbed. Energies are electronic, with no zero-point energy unless they say so. PET-MAD ran with D3 dispersion. The slab is Al32Ni32, with its lowest 32 atoms held, in a cell of 0.94 nm² by 22.5 Å, with a dipole correction. Its k-mesh is 2×2 shifted for structures and 3×3 for energies, which are extrapolated from a Gaussian smearing of 0.2 eV. Each energy had a search for lower electronic states. rev-vdW-DF2's also tested for a magnet, and the other methods have spin only where it found one. In a bond or a structure the slab's atoms are marked (s) and the layer's (l), and z is from the slab's highest atom under the layer alone. Atoms count as bonded within 1.22 times the sum of their covalent radii plus 0.1 Å, and hollows of different stacking aren't told apart. Wavenumbers are with the slab held still, so by the reduced mass the stretch of a bond to one of its atoms is too low, by up to about half where that atom is much the lighter. The layer is held still too, so the stretch of a heavy atom's bond to one of its light atoms can be several times too low. The layer serves as the surface. Its atoms stay near their places in the lowest arrangement found in which all touch the slab, and none of the slab's moves by over about 1.8 Å. Each energy is taken against that layer alone. Whatever the equation names is added to the whole layer. Whether such a layer would form, or last at a process's temperature, isn't tested here.", "the_layer_alone_in_rev-vdW-DF2": {"copies_by_their_bonds": {"Al to 2 Al and 2 Ni": 8, "Al to 2 Al": 4}, "contacts_of_bonding_length_between_copies": {"Al–Al": 24}}, "known_errors": ["Against 9 binding energies of H, O and small molecules on Ru, Rh and Ir, derived from measurements, the mean absolute error was 0.33 eV (29% of the mean size) in rev-vdW-DF2, 0.49 (43%) in r²SCAN+rVV10, 0.33 (29%) in optB88-vdW and 0.29 (25%) in RPBE. In rev-vdW-DF2, all of them were too strong. RPBE's error is mostly that of NH₃ and two alkanes, which it binds too weakly or not at all. In rev-vdW-DF2, 7 differences between them of over 0.2 eV (0.61 on average) were 25% off, and 100% had the right sign. So rev-vdW-DF2 missed our pass mark (0.2 eV and 25%, with differences under 50% off and 85% right in sign). Trends between faces are barely tested. No measured case had a halogen, a precursor or a large ligand, or was on Mo or a compound.", "That check is of clean faces. Among spectators only two values were checked, water's binding among O on Ru and CO's barrier to burning among O on Rh (with 0.44 of a layer, against the measured 0.5), and the mean absolute error was 0.18 eV (20% of the mean size) in rev-vdW-DF2, 0.33 (37%) in r²SCAN+rVV10, 0.18 (21%) in optB88-vdW and 0.27 (30%) in RPBE. These are too few for a pass.", "A lower arrangement may exist. A fragment that is no step's reactant has seldom had such a start.", "Of 161 random states and tops on covered faces, a search twice as long from another seed found one lower by over 0.1 eV for 29 (18%), by 1.12 eV at most, and only a higher one for 25. It found one for 1 of the 2 that had none.", "In 14 random cases with no spin in the narrower cells, VASP's r²SCAN+rVV10 gave the saddles' heights over their two ends within 0.008 eV of this program's on average (1.0% of their mean size), and 0.04 eV at worst."], "search": "The learned potential PET-MAD relaxed 32 starts. Another learned potential relaxed the lowest again, with more starts. DFT relaxed 2 of the proposed structures.", "reaction": "Ni(solid) → Ni*", "its_energy_eV": {"covered": {"rev-vdW-DF2": -1.11, "r²SCAN+rVV10": -1.17, "optB88-vdW": -1.05, "RPBE": -1.25, "range": "0.20 eV, 17% of their mean size (0.12 eV without RPBE)", "signs": "agree"}, "clean": {"rev-vdW-DF2": 0.96, "r²SCAN+rVV10": 1.2, "optB88-vdW": 0.92, "RPBE": 0.87}}, "rise_from_the_clean_face_eV": {"rev-vdW-DF2": -2.07, "r²SCAN+rVV10": -2.37, "optB88-vdW": -1.96, "RPBE": -2.12, "range": "0.41 eV, 19% of their mean size (0.41 eV without RPBE)", "signs": "agree"}, "in_rev-vdW-DF2": {"bonded": "Ni to 8 Al", "bonded_on_the_clean_face": "Ni to 2 Al and 2 Ni", "bonds_to_the_slab_Å": {"Ni1–Al(l)": [2.5, 2.5, 2.5, 2.5, 2.81, 2.82], "Ni1–Al(s)": [2.52, 2.52]}, "bader_charge_e": -1.39, "work_function_eV": {"the_layer_alone": 4.4, "with_it": 4.33}, "wavenumbers_cm-1": "119 133 166", "structure_Å": "Ni1 0.00 0.00 2.04; Al(s) -0.83 -1.18 -0.02; Al(s) 0.84 1.19 -0.02; Al(l) -1.58 -2.26 2.59; Al(l) 0.96 -2.30 1.97; Al(l) -0.96 2.30 1.98; Al(l) 1.59 2.26 2.58; Al(l) -2.49 0.12 1.97; Al(l) 2.49 -0.12 1.97"}, "run_times": ["a search for a fragment's layers with the learned potential PET-MAD (84 atoms): 852 s on 16 vCPUs (AMD EPYC).", "anneals by molecular dynamics, and relaxations with a learned potential, and not DFT (76 atoms): 113 s on one shared H100.", "relaxations with a learned potential, and not DFT, 2 runs (76 to 77 atoms): 1 to 4 s each on one shared H100.", "rev-vdW-DF2 relaxation of a slab in our DFT code, 6 runs (76 to 77 atoms): 21 to 114 s each on 16 vCPUs (AMD EPYC, Intel Xeon).", "rev-vdW-DF2 single point on a slab in our DFT code, with a search for lower electronic states, 3 runs (76 to 77 atoms): 16 to 232 s each on 16 vCPUs (AMD EPYC, Intel Xeon).", "a search for a fragment's poses with the learned potential PET-MAD (77 atoms): 91 s on 16 vCPUs (Intel Xeon).", "r²SCAN+rVV10 single point on a slab in our DFT code, with a search for lower electronic states, 2 runs (76 to 77 atoms): 85 to 90 s each on 16 vCPUs (AMD EPYC).", "optB88-vdW single point on a slab in our DFT code, with a search for lower electronic states, 2 runs (76 to 77 atoms): 22 to 24 s each on 16 vCPUs (AMD EPYC).", "RPBE single point on a slab in our DFT code, with a search for lower electronic states, 2 runs (76 to 77 atoms): 20 to 29 s each on 16 vCPUs (AMD EPYC, Intel Xeon).", "rev-vdW-DF2 force constants of an adsorbate by finite differences in our DFT code (77 atoms): 116 s on 16 vCPUs (Intel Xeon)."]}